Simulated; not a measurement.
{"formula": "Ca2NiCoN2", "space_group": "Pmmm", "property": "phonon spectrum", "method": {"name": "harmonic phonons by finite displacements in r²SCAN", "program": "The DFT code for the forces and phonopy 4.13 for the interpolation, with our own scripts for the force constants and sums", "known_error": "Our tests against measurement had no spectrum whose electrons changed their state."}, "notes": ["Wavevectors q are in the reciprocal axes of the conventional cell.", "The remaining notes are on the crystal's structure and ground state.", "r²SCAN can choose the wrong magnetic order, or give one to a crystal that really has none."], "caution": "Some of these results are doubtful; see the notes after them.", "values": {"has_imaginary_modes": null, "highest_frequency_cm-1": null, "mean_frequency_cm-1": null, "zero_point_energy_meV_per_atom": null, "vibrational_entropy_J_per_K_mol_atoms": null, "isochoric_heat_capacity_J_per_K_mol_atoms": null}, "structure": {"cell": {"a": 3.55, "b": 3.547, "c": 7.036}, "sites": [["Ca", "2q", 0, 0, 0.2486], ["Ni", "1f", 0.5, 0.5, 0], ["Co", "1h", 0.5, 0.5, 0.5], ["N", "1b", 0.5, 0, 0], ["N", "1g", 0, 0.5, 0.5]], "relaxed_in": "r²SCAN", "starting_structure": "a calculated one from the Open Quantum Materials Database"}, "ground_state": {"method": "r²SCAN", "program": "dft", "energy_above_hull_meV_per_atom": 0, "magnetic_order": "antiferromagnetic"}, "notes_on_the_results": {"notes": ["The spectrum isn't settled, since shifts of the atoms by about 0.003 Å changed the energy or the moments by more than harmonic forces allow.", "So the following numbers, which the forces give all the same, don't count as values. They may be far off, and show neither that the crystal is stable nor that it would distort. They were found by frozen waves at 8 distinct wavevectors, interpolated by phonopy from a superlattice that is at least 7 Å across. In its magnetic state the force constants repeat in a cell 2 times the primitive one, in which modes are counted. The lowest mode is 744i cm⁻¹ at q = (1/2, 0, 1/2).", "The modes are counted in a larger cell than the crystal's primitive one, and each wave holds several of the crystal's own. So Γ, the zone's boundary and a wave that doubles the cell are here the larger cell's, and no frequency counts as the crystal's value at one of those. At Γ the optical modes are at 141i, 101, 105, 119, 121, 122, 138, 162, 164, 168, 169, 175, 183, 214, 220, 226, 242, 253, 256, 299, 372, 379, 387, 434, 437, 459, 462, 462, 467, 740, 814, 830 and 837 cm⁻¹. The whole spectrum's top is 867 cm⁻¹.", "On the zone's boundary, where a wave doubles the cell, the lowest mode at each point is 744i cm⁻¹ at q = (1/2, 0, 1/2), 721i cm⁻¹ at q = (1/2, 0, 0), 651i cm⁻¹ at q = (1/2, 1/4, 1/2), 650i cm⁻¹ at q = (1/2, 1/4, 0), 206i cm⁻¹ at q = (0, 1/4, 0), 176i cm⁻¹ at q = (0, 1/4, 1/2) and 35i cm⁻¹ at q = (0, 0, 1/2).", "With every imaginary mode, which is 5.1% of all, taken as a real one of the same size, the sums over the zone give a mean frequency of 312 cm⁻¹, a zero-point energy of 58.1 meV per atom, and at 298 K an entropy of 22.8 and a heat capacity of 20.2 J/(K·mol of atoms). The lowest gap in the spectrum runs from 471 to 738 cm⁻¹.", "The remaining notes are on the crystal's structure and ground state.", "In its magnetic order, a distortion shifts atoms by up to 0.01 Å, which is averaged out in the structure that is given.", "Calculated moments can open a gap as narrow as this crystal's in one that is really a metal, as r²SCAN's do in TaSe₂, though a real gap may also be wider."]}, "run_times": {"this_property": ["r²SCAN single point, 60 runs (spin-polarised): from 30 s (24 atoms, 192 k-points) to 17 min (48 atoms, 96 k-points) on 16 vCPUs, summing to 7.3 h.", "phonopy, phonon spectrum and thermal properties from given force constants (12 atoms): 2 s on 4 vCPUs (AMD EPYC).", "Together these used 117 vCPU-hours."]}}